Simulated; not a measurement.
{"material": "amorphous SnTiO₄ on 4H-SiC", "family": "amorphous insulators on GaN and silicon carbide", "design": {"channel": "4H-SiC", "host": "Ti", "guest": "Sn", "share": 0.5, "nitrogen": 0}, "what": "one cell of amorphous SnTiO₄", "formula": "Sn18Ti18O72", "method": "Quenched from the melt with the learned potential PET-MAD, which also gave the vibrations, and relaxed with its cell in r²SCAN (our DFT code). The gap with vibrations is from one snapshot, so its difference from the gap at rest is noisy. A gap is at Γ. It passes over one filled level for every 20 anions, and up to as many empty ones that are spread over fewer than ten atoms. The optical permittivity is from r²SCAN in VASP.", "check_against_measurements": {"summary": "Barriers for holes were compared with 18 photoemission values from three groups, mostly of simple oxides on GaN. A change of insulator within one group's values was 0.63 eV off, against 1.03 eV for predicting no change, but among the metal oxides alone it was hardly better than predicting no change. Barriers for electrons failed the same check (1.6 eV off, no better than no change), and oxynitrides, the interface's own dipole and the other properties are unchecked.", "properties": {"barrier for holes": {"bar": "missed, with an error in a change of 0.63 eV, where 0.5 was allowed and predicting no change gives 1.03", "least_change_taken_as_resolved": "0.65 eV"}}, "failed": {"barrier for electrons": "an error in a change of 1.63 eV, against a bar of 0.50 and 1.60 for predicting no change"}}, "known_limit": "Against 12 measured cases on GaN and SiC, ten of this method's conduction edges were within about 0.8 eV, as often high as low. MgO's was about 3 eV too low, and that of an oxide of Al and Ti 1.5 eV too high. So a change in the barrier for electrons between insulators was no better than predicting none.", "caveats": ["By our own rule, a cell is partly crystallised if its cations' strongest Bragg peak is over half a perfect crystal's. Glassy ones have 0.15 to 0.4 of it, and some lie between.", "The hybrid's gaps of these glasses can miss those of real films by about 2 eV either way. Silica's is 9.9 eV against a measured 8.9 (Afanas'ev and Stesmans, 2000), and MgO's barriers on GaN are 2.3 eV for holes and 0.1 for electrons, against a measured 1.2 and 2.8 (Supardan and colleagues, 2019)."], "quench_ps": 14.1, "partly_crystallised": false, "density_g_cm3": 4.444, "optical_permittivity_zz": 4.033, "gap_ev": {"r2scan": 2.768, "hse06": 3.828, "dielectric_dependent_pbe0": 4.556, "dielectric_dependent_pbe0_with_vibrations": 4.154}, "cations": {"Sn": {"anions_around": 5.167, "median_bond_angstrom": 2.035}, "Ti": {"anions_around": 5.389, "median_bond_angstrom": 1.926}}, "largest_force_left_ev_angstrom": 0.049, "structure_from_learned_potential": {"lattice_angstrom": [[11.581, 0.0, 0.0], [0.0, 11.581, 0.0], [0.0, 0.0, 11.581]], "sites_fractional": [["O", 0.067, 0.1607, 0.2838], ["Sn", 0.2637, 0.7843, 0.9201], ["O", 0.2106, 0.7549, 0.3874], ["O", 0.8477, 0.2998, 0.1041], ["Ti", 0.8449, 0.8304, 0.3973], ["Sn", 0.2755, 0.4261, 0.4911], ["O", 0.6171, 0.2676, 0.2536], ["O", 0.0534, 0.9399, 0.1384], ["Sn", 0.7795, 0.3098, 0.2743], ["O", 0.6272, 0.5643, 0.5664], ["O", 0.7651, 0.8436, 0.2664], ["O", 0.2984, 0.0212, 0.226], ["Ti", 0.5388, 0.6622, 0.1582], ["O", 0.8201, 0.9797, 0.4554], ["O", 0.8685, 0.7306, 0.8266], ["O", 0.3796, 0.1311, 0.8266], ["Sn", 0.3745, 0.7097, 0.375], ["Sn", 0.1113, 0.2277, 0.6309], ["O", 0.0768, 0.3525, 0.982], ["O", 0.0336, 0.8837, 0.6486], ["O", 0.4934, 0.0265, 0.0428], ["O", 0.9735, 0.1092, 0.0049], ["O", 0.4284, 0.6197, 0.7764], ["O", 0.9982, 0.919, 0.3643], ["O", 0.1395, 0.7365, 0.1337], ["Sn", 0.1003, 0.2023, 0.9127], ["Ti", 0.0348, 0.5128, 0.5834], ["O", 0.4308, 0.3404, 0.4163], ["O", 0.3531, 0.5332, 0.3802], ["O", 0.0791, 0.5213, 0.1904], ["O", 0.5806, 0.8942, 0.524], ["O", 0.2134, 0.1291, 0.0139], ["O", 0.4788, 0.235, 0.6488], ["Ti", 0.5612, 0.1665, 0.1357], ["Ti", 0.9927, 0.5398, 0.3386], ["Ti", 0.8298, 0.1318, 0.0815], ["O", 0.5426, 0.4858, 0.1694], ["O", 0.7061, 0.6683, 0.1073], ["O", 0.8294, 0.1283, 0.2415], ["O", 0.8514, 0.2442, 0.4256], ["Ti", 0.415, 0.9356, 0.1608], ["O", 0.884, 0.9538, 0.85], ["Sn", 0.0949, 0.8095, 0.276], ["O", 0.671, 0.8167, 0.9336], ["O", 0.2042, 0.2727, 0.7794], ["O", 0.4187, 0.0914, 0.4547], ["O", 0.0297, 0.3738, 0.6431], ["O", 0.0905, 0.8441, 0.9075], ["Ti", 0.9576, 0.9133, 0.0073], ["Sn", 0.9725, 0.4203, 0.0936], ["O", 0.8987, 0.5277, 0.48], ["Ti", 0.3298, 0.6233, 0.6648], ["Ti", 0.5022, 0.222, 0.5026], ["Sn", 0.0452, 0.7581, 0.7595], ["O", 0.0364, 0.1359, 0.7637], ["O", 0.4574, 0.2614, 0.0831], ["Ti", 0.8001, 0.6429, 0.9645], ["Ti", 0.7232, 0.8322, 0.1166], ["O", 0.6327, 0.1121, 0.502], ["Sn", 0.5238, 0.4647, 0.3388], ["O", 0.6104, 0.9937, 0.7611], ["O", 0.4858, 0.6174, 0.0111], ["Ti", 0.5159, 0.9903, 0.398], ["Ti", 0.7417, 0.4756, 0.5168], ["O", 0.807, 0.9703, 0.0697], ["O", 0.8996, 0.4367, 0.2594], ["O", 0.6342, 0.7546, 0.715], ["Ti", 0.6715, 0.9972, 0.6148], ["Sn", 0.3759, 0.3, 0.7666], ["O", 0.0109, 0.1104, 0.5446], ["O", 0.2342, 0.2629, 0.5218], ["Sn", 0.4424, 0.428, 0.0378], ["O", 0.5438, 0.6449, 0.3331], ["O", 0.224, 0.7329, 0.75], ["O", 0.2457, 0.6226, 0.9594], ["Ti", 0.7671, 0.8475, 0.807], ["Sn", 0.9342, 0.0161, 0.6822], ["O", 0.4286, 0.8389, 0.8581], ["Sn", 0.2306, 0.5938, 0.1267], ["Sn", 0.5505, 0.695, 0.8659], ["Sn", 0.4784, 0.0071, 0.8735], ["O", 0.7921, 0.1195, 0.662], ["O", 0.898, 0.533, 0.9941], ["O", 0.4245, 0.6992, 0.5499], ["O", 0.6837, 0.1635, 0.0362], ["Sn", 0.154, 0.081, 0.1633], ["O", 0.2978, 0.4399, 0.1223], ["O", 0.1939, 0.5641, 0.5837], ["Ti", 0.7603, 0.2401, 0.5591], ["O", 0.1046, 0.4694, 0.4212], ["O", 0.3723, 0.6786, 0.1973], ["O", 0.7935, 0.9006, 0.6553], ["O", 0.999, 0.6113, 0.6938], ["Sn", 0.941, 0.0871, 0.3787], ["O", 0.3558, 0.4451, 0.6501], ["O", 0.5597, 0.8234, 0.1424], ["O", 0.5414, 0.0435, 0.2507], ["O", 0.9637, 0.7024, 0.3363], ["O", 0.3207, 0.8748, 0.055], ["O", 0.7492, 0.742, 0.4877], ["O", 0.6383, 0.326, 0.5061], ["Ti", 0.6099, 0.7245, 0.5634], ["O", 0.6842, 0.5854, 0.8828], ["O", 0.8002, 0.374, 0.6258], ["O", 0.8846, 0.7814, 0.0443], ["O", 0.459, 0.3967, 0.8748], ["O", 0.7006, 0.4589, 0.3576], ["O", 0.4319, 0.8706, 0.3342]]}, "structure_after_r2scan": {"lattice_angstrom": [[11.31, -0.073, 0.3], [-0.073, 11.775, 0.001], [0.3, 0.001, 11.654]], "sites_fractional": [["O", 0.07, 0.1612, 0.2808], ["Sn", 0.2631, 0.7868, 0.9156], ["O", 0.2182, 0.7526, 0.4123], ["O", 0.8453, 0.2971, 0.1019], ["Ti", 0.8498, 0.8301, 0.3896], ["Sn", 0.2942, 0.4198, 0.5058], ["O", 0.6118, 0.2593, 0.2578], ["O", 0.0405, 0.9452, 0.1275], ["Sn", 0.7795, 0.3018, 0.2747], ["O", 0.6313, 0.563, 0.5744], ["O", 0.7658, 0.841, 0.263], ["O", 0.2572, 0.9667, 0.2421], ["Ti", 0.5434, 0.654, 0.1544], ["O", 0.8114, 0.9804, 0.4514], ["O", 0.8799, 0.7372, 0.8222], ["O", 0.427, 0.1475, 0.8417], ["Sn", 0.381, 0.699, 0.3809], ["Sn", 0.0944, 0.2518, 0.638], ["O", 0.0861, 0.3494, 0.9884], ["O", 0.0643, 0.9191, 0.6649], ["O", 0.4878, 0.0207, 0.0468], ["O", 0.9697, 0.1089, 0.9982], ["O", 0.4323, 0.6223, 0.7785], ["O", 0.0048, 0.928, 0.3678], ["O", 0.1419, 0.749, 0.1544], ["Sn", 0.102, 0.2028, 0.9155], ["Ti", 0.0374, 0.5312, 0.5676], ["O", 0.4303, 0.3303, 0.4122], ["O", 0.3621, 0.5252, 0.3864], ["O", 0.066, 0.5357, 0.1791], ["O", 0.5794, 0.8883, 0.5254], ["O", 0.2156, 0.1238, 0.0116], ["O", 0.4145, 0.2168, 0.6255], ["Ti", 0.5512, 0.1628, 0.14], ["Ti", 0.9805, 0.5555, 0.3319], ["Ti", 0.8266, 0.1314, 0.0822], ["O", 0.5462, 0.4779, 0.1618], ["O", 0.7072, 0.6653, 0.1016], ["O", 0.8314, 0.1265, 0.2409], ["O", 0.8422, 0.24, 0.4251], ["Ti", 0.4205, 0.9147, 0.1608], ["O", 0.8814, 0.9591, 0.8486], ["Sn", 0.1305, 0.8308, 0.2967], ["O", 0.6675, 0.8169, 0.9306], ["O", 0.2098, 0.2633, 0.7787], ["O", 0.4123, 0.0801, 0.4435], ["O", 0.0295, 0.4047, 0.6532], ["O", 0.0946, 0.8509, 0.903], ["Ti", 0.9591, 0.9176, 0.0024], ["Sn", 0.9708, 0.4216, 0.0921], ["O", 0.8873, 0.5249, 0.4766], ["Ti", 0.3336, 0.6199, 0.6693], ["Ti", 0.494, 0.2099, 0.4965], ["Sn", 0.0506, 0.7753, 0.7467], ["O", 0.0134, 0.1639, 0.7705], ["O", 0.4439, 0.2587, 0.0967], ["Ti", 0.8101, 0.6436, 0.9589], ["Ti", 0.7296, 0.8313, 0.115], ["O", 0.6259, 0.1042, 0.5082], ["Sn", 0.5248, 0.455, 0.3294], ["O", 0.625, 0.977, 0.7593], ["O", 0.4841, 0.6132, 0.0121], ["Ti", 0.516, 0.9804, 0.3973], ["Ti", 0.7359, 0.4633, 0.5222], ["O", 0.7997, 0.971, 0.068], ["O", 0.9003, 0.4289, 0.2599], ["O", 0.643, 0.7525, 0.7143], ["Ti", 0.6823, 0.985, 0.6009], ["Sn", 0.3854, 0.2981, 0.771], ["O", 0.0038, 0.1271, 0.5487], ["O", 0.2008, 0.281, 0.5052], ["Sn", 0.4365, 0.4206, 0.0424], ["O", 0.5515, 0.6337, 0.3226], ["O", 0.2255, 0.7289, 0.7478], ["O", 0.2359, 0.6307, 0.9618], ["Ti", 0.7692, 0.8523, 0.8027], ["Sn", 0.9376, 0.0293, 0.6883], ["O", 0.4278, 0.8431, 0.8499], ["Sn", 0.2267, 0.6058, 0.1288], ["Sn", 0.5549, 0.692, 0.8676], ["Sn", 0.4924, 0.0032, 0.876], ["O", 0.7849, 0.116, 0.6636], ["O", 0.9008, 0.5295, 0.988], ["O", 0.4328, 0.6919, 0.5513], ["O", 0.6775, 0.1619, 0.0388], ["Sn", 0.1523, 0.0719, 0.1616], ["O", 0.2892, 0.4508, 0.1269], ["O", 0.2076, 0.5558, 0.5841], ["Ti", 0.754, 0.2342, 0.5665], ["O", 0.1007, 0.513, 0.4097], ["O", 0.3713, 0.676, 0.2056], ["O", 0.8131, 0.9003, 0.6502], ["O", 0.0022, 0.6598, 0.6383], ["Sn", 0.9405, 0.0912, 0.3829], ["O", 0.3686, 0.4415, 0.6596], ["O", 0.5574, 0.8164, 0.1406], ["O", 0.533, 0.0344, 0.2467], ["O", 0.9666, 0.7158, 0.3418], ["O", 0.3296, 0.8616, 0.0543], ["O", 0.7514, 0.7444, 0.4838], ["O", 0.6226, 0.3165, 0.532], ["Ti", 0.6131, 0.7194, 0.5677], ["O", 0.6929, 0.5884, 0.8795], ["O", 0.8019, 0.3646, 0.6265], ["O", 0.8817, 0.783, 0.0401], ["O", 0.4602, 0.3975, 0.8788], ["O", 0.695, 0.4415, 0.3659], ["O", 0.4363, 0.8601, 0.3371]]}, "run_times": ["r²SCAN and HSE06 on the channel's crystal in our DFT code (8 atoms): 8 s on 16 vCPUs (Intel Xeon).", "melt, quench and vibrations of the glass with PET-MAD, 6 runs (108 atoms): 1,410 to 3,450 s each on 4 vCPUs (AMD EPYC).", "r²SCAN relaxation of the glass in our DFT code, 6 runs (108 atoms): 297 to 1,171 s each on 16 vCPUs (Intel Xeon).", "levels of the glass in our DFT code, once with HSE06 and twice with dielectric-dependent PBE0, 6 runs (108 atoms): 498 to 1,029 s each on 16 vCPUs (Intel Xeon).", "melt and quench of the insulator on the channel with PET-MAD, 10 runs (282 atoms): 1,013 to 1,596 s each on 16 vCPUs (AMD EPYC, Intel Xeon).", "r²SCAN relaxation of the stack in our DFT code, 10 runs (378 atoms): 293 to 810 s each on 16 vCPUs (Intel Xeon)."]}